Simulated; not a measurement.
{"formula": "Fe2Co", "space_group": "P4/mmm", "property": "optical response and colour of a metal", "method": {"name": "r²SCAN", "program": "dft", "known_error": "In our tests on 21 metals, its reflectance near 633 nm missed the measured one by 4 percentage points in the median, but by 19 to 28 in copper, TiN and AuAl₂, and in an earlier test by 38 in VN."}, "notes": ["The spectrum is that of independent particles, without local fields or spin–orbit coupling. The free electrons' damping isn't calculated, but taken as 0.1 eV. The transitions between bands are smeared by 0.1 eV, and their lifetimes, which would smooth peaks and dips, are left out.", "A reflectance is a flat surface's at normal incidence, and the colour is that of its mirror reflection in daylight. They and ε are means over polarisations. The film is free-standing and has that mean ε, and the sunlight is AM1.5G. The sphere is far smaller than the wavelength, and a value for a range is a mean over photon energy. The dip is the lowest clear local minimum from 390 to 750 nm, and its place is only rough.", "These are the figures of the magnetic order that is given, and can change much with that order. The plasma energy and colour can be far off if the moments are false.", "The lowest plasmon is taken as the first energy at which ε₁ rises through zero with an ε₂ under 2, or under 5 if that zero is sharp. The strongest peak of energy loss can lie far higher.", "The remaining notes are on the crystal's structure and ground state.", "r²SCAN puts the magnetic metals Cr, Fe and Co too low in energy beside many of their compounds, so one that has been made can seem unstable, most of all where that element is among its competing phases.", "r²SCAN can give a metal moments that are too large, or that the real one lacks, and can choose the wrong order."], "structure": {"cell": {"a": 2.834, "c": 8.585}, "sites": [["Fe", "1a", 0, 0, 0], ["Fe", "1d", 0.5, 0.5, 0.5], ["Fe", "2g", 0, 0, 0.3295], ["Co", "2h", 0.5, 0.5, 0.1644]], "relaxed_in": "r²SCAN", "starting_structure": "a calculated one from the Alexandria database"}, "values": {"unscreened_plasma_energy_of_free_electrons_eV": 6.44, "least_unscreened_plasma_energy_over_polarisations_eV": 6.32, "polarisation_of_plasmon_and_onset": "none, as they are those of the mean ε", "lowest_plasmon_eV": 6.95, "interband_onset_eV": null, "reflectance_percent": {"450 nm": 52, "550 nm": 53, "633 nm": 53, "650 nm": 53}, "permittivity_at_633_nm": {"ε1": 0.27, "ε2": 20}, "dip_in_reflectance": {"wavelength_nm": 420, "reflectance_percent": 51}, "interband_ε2": {"0.5 eV": 24, "0.75 eV": 27, "1 eV": 22, "1.25 eV": 20, "1.5 eV": 18, "2 eV": 19, "3 eV": 17, "5 eV": 5.1}, "colour_CIELAB": {"L*": 78, "a*": 0, "b*": 1, "C*": 1}, "sunlight_absorbed_by_an_opaque_piece_percent": 38, "daylight_through_a_10_nm_film_percent": 23, "width_of_hyperbolic_range_eV": 0.0, "absorption_of_a_small_sphere_in_water_um2_per_um3": {"400 to 700 nm": 14, "700 to 1350 nm": 6.2}, "mean_interband_ε2_from_800_to_2500_nm": 23}, "ground_state": {"method": "r²SCAN", "program": "dft", "energy_above_hull_meV_per_atom": 1, "magnetic_order": "ferromagnetic"}, "notes_on_the_results": {"notes": ["The free electrons' plasma energy is 6.44 eV (6.5 across c and 6.3 along c). The mean ε₁ first rises through zero at 1.89 eV, but with an ε₂ of 19 that is too damped to count as a plasmon. The lowest zero that is sharp, or has little loss, is the plasmon at 6.95 eV. By axis, the lowest plasmons are: 6.96 eV (a zero at 1.90 eV is too damped) across c and 6.93 eV (a zero at 1.86 eV is too damped) along c.", "Up to 8 eV, the mean ε₂ of the transitions between bands has a local peak of 6.4 at 7.6 eV. It is already over 1 at 0.3 eV, the lowest energy that is looked at, so no onset is given. A clear window, in which it stays under 1 just above the plasmon, is looked for only where the plasmon lies under 5 eV.", "The absorption of a small sphere of it in water has no strong, clear peak between 0.5 and 5 eV, but rises to 94 μm² per μm³ by 5 eV. The sphere's plasmon needs ε₁ near −3.5 and a small ε₂.", "From 2.62 eV to 3.21 eV, ε₁ is negative for one polarisation and positive for another, and that is the widest of several such stretches. But to count as hyperbolic it has to be larger in size than ε₂ in both, and no such range is 0.05 eV wide. Within that stretch it comes nearest at 2.80 eV, where ε is −0.78 + 18i across c and 0.99 + 17i along c."]}, "run_times": {"this_property": ["r²SCAN single point with independent-particle optics (6 atoms, 1,152 k-points, 114 bands, k·p interpolation between the k-points, spin-polarised): 8.1 min on 4 vCPUs (Intel Xeon)."]}}